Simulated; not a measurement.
{"formula": "CdS", "space_group": "R3m", "property": "Seebeck coefficient against doping and temperature", "of": {"carriers": "holes"}, "method": {"name": "Boltzmann equation at a constant relaxation time, on r²SCAN's bands with spin–orbit coupling and without rVV10", "program": "The DFT code and BoltzTraP2 26.3.1", "known_error": "In our only tests with gaps over 1 eV in r²SCAN, on three oxides and TiCoSb, whose gaps reach 2.2 eV, it fell short of all 14 measured coefficients, typically by a third. Our checks add no k-points between the lines that a note describes, so a value can occasionally be off by several times what they show, above all where many bands cross near an edge, as in a supercell."}, "notes": ["Each mass is that of one parabolic band with as many holes and the same conductivity or Seebeck coefficient.", "The values without an axis are for grains of all orientations side by side.", "While one sign of carrier conducts, the coefficient depends on how the relaxation time changes with energy, and not on its length. The second set of values has scattering in proportion to the density of states, which in doped crystals missed measurements by more, nearly always falling short, and sometimes had the wrong sign.", "Doping only moves the Fermi level in the static crystal's bands, which is crude at 10²¹ per cm³. Phonon drag and polarons are left out, and whether the crystal can be so doped or so heated isn't calculated.", "The remaining notes are on the crystal's structure and ground state.", "The gap in r²SCAN+rVV10 is typically 20 to 30% too narrow, by our tests."], "caution": "Some of these results are doubtful; see the notes after them.", "structure": {"cell": {"a": 4.141, "c": 30.343}, "sites": [["Cd", "3a", 0, 0, 0], ["Cd", "3a", 0, 0, 0.2221], ["Cd", "3a", 0, 0, 0.4444], ["S", "3a", 0, 0, 0.0836], ["S", "3a", 0, 0, 0.3057], ["S", "3a", 0, 0, 0.528]], "relaxed_in": "r²SCAN+rVV10", "starting_structure": "a calculated one from the Alexandria database"}, "values": {"net_doping_per_cm3": [1e+18, 1e+19, 1e+20, 1e+21], "seebeck_coefficient_microvolt_per_K": {"300 K": [585, 389, 206, 66], "600 K": [686, 488, 294, 120], "900 K": [740, 542, 345, 161]}, "seebeck_coefficient_with_scattering_by_density_of_states_microvolt_per_K": {"300 K": [508, 313, 146, 42], "600 K": [622, 425, 236, 82], "900 K": [680, 483, 289, 115]}, "seebeck_coefficient_by_axis_microvolt_per_K": {"a": {"300 K": [580, 384, 202, 67], "600 K": [684, 486, 292, 122], "900 K": [741, 542, 346, 164]}, "c": {"300 K": [598, 401, 215, 64], "600 K": [690, 492, 296, 117], "900 K": [738, 540, 342, 154]}}, "conductivity_over_relaxation_time_1e18_per_ohm_m_s": {"300 K": [0.023, 0.23, 2.3, 23], "600 K": [0.023, 0.23, 2.3, 22], "900 K": [0.022, 0.22, 2.2, 22]}, "conductivity_over_relaxation_time_by_axis_1e18_per_ohm_m_s": {"a": {"300 K": [0.024, 0.24, 2.4, 23], "600 K": [0.023, 0.23, 2.3, 23], "900 K": [0.023, 0.23, 2.3, 22]}, "c": {"300 K": [0.02, 0.2, 2.1, 22], "600 K": [0.021, 0.21, 2.1, 21], "900 K": [0.021, 0.21, 2.1, 20]}}, "undoped_seebeck_coefficient_microvolt_per_K": {"900 K": -655}, "undoped_seebeck_coefficient_with_scattering_by_density_of_states_microvolt_per_K": {"900 K": -890}, "undoped_seebeck_coefficient_by_axis_microvolt_per_K": {"a": {"900 K": -642}, "c": {"900 K": -679}}, "undoped_conductivity_over_relaxation_time_1e18_per_ohm_m_s": {"900 K": 0.00029}, "undoped_conductivity_over_relaxation_time_by_axis_1e18_per_ohm_m_s": {"a": {"900 K": 0.00028}, "c": {"900 K": 0.00029}}, "undoped_carriers_of_each_sign_per_cm3": {"900 K": 1700000000000000.0}, "fermi_level_below_the_valence_band_top_eV": {"300 K": [-0.1, -0.04, 0.03, 0.17], "600 K": [-0.27, -0.15, -0.02, 0.16], "900 K": [-0.46, -0.28, -0.09, 0.13]}, "conductivity_mass_in_electron_masses": {"300 K": [1.2, 1.2, 1.2, 1.2], "600 K": [1.2, 1.2, 1.2, 1.3], "900 K": [1.3, 1.3, 1.3, 1.3]}, "seebeck_mass_in_electron_masses": {"300 K": [2.0, 2.1, 2.2, 2.3], "600 K": [2.2, 2.2, 2.2, 2.3], "900 K": [2.2, 2.2, 2.2, 2.3]}, "highest_power_factor_over_relaxation_time_1e10_W_per_m_K2_s": {"300 K": 12, "600 K": 33, "900 K": 56}, "doping_at_that_power_factor_per_cm3": {"300 K": 4e+20, "600 K": 8e+20, "900 K": 1e+21}, "seebeck_coefficient_at_that_power_factor_microvolt_per_K": {"300 K": 117, "600 K": 138, "900 K": 161}, "gap_of_these_bands_eV": 1.62}, "ground_state": {"method": "r²SCAN+rVV10", "program": "dft", "energy_above_hull_meV_per_atom": 0, "magnetic_order": "none"}, "notes_on_the_results": {"notes": ["The bands have a gap of 1.62 eV, against a gap of 1.63 eV without spin–orbit coupling.", "Within 0.3 eV of their top, the valence bands have maxima at Γ (one valley, shared by 2 bands), at Γ (one valley, 0.06 eV lower) and at the zone-boundary point k = (0, 0, 1.5) (one valley, shared by 2 bands, 0.23 eV lower). Here k is in the reciprocal axes of the conventional cell. Valleys with a barrier of under 15 meV between them count as one. Where two bands cross, the interpolation can make the crossing look like a valley.", "The sums count the calculated bands' states within 1.2 eV of the band edges, with BoltzTraP2's limit on the Fermi function's argument (fd._FD_XMAX) set to 60. For the second set, our script finds the mean squared velocity at each energy in bins of 0.005 meV, on up to eight randomly shifted k-meshes.", "BoltzTraP2 interpolated the bands from 422 k-points that symmetry leaves distinct, and misses further points near the edges by about 1 meV. The crystal's lattice planes lie up to 10.1 Å apart, so each k-point near a band edge was put on a line of 16 across the zone, at right angles to those planes. As a check, the sums were repeated with lines of half as many, and with a Fourier series that is smoother from one line to the next, each time with other random shifts. That changes the given tables of Seebeck coefficients and conductivities by 3% or less, with a coefficient's size taken as at least 86 μV/K and at most 500.", "The undoped values hang on the gap, and the coefficient above all on the assumption that electrons and holes have the same relaxation time. At 900 K they hold only for a perfect crystal, since a real one's defects can outnumber so few carriers. At 300 and 600 K so few carriers cross the gap that they aren't given.", "The highest power factor is sought among the dopings of 10¹⁷ to 10²¹ per cm³ that give the coefficient the carriers' own sign, and leave the Fermi level within 0.5 eV of the gap. At 900 K it is still rising at one of those limits."]}, "run_times": {"this_property": ["r²SCAN single point, 2 runs (6 atoms): 6 s (100 k-points) and 11 s (338 k-points) on 4 vCPUs (AMD EPYC).", "r²SCAN single point with band energies, 2 runs (6 atoms, 100 k-points): 7 s (bands at 3 k-points) and 9 s (bands at 59 k-points) on 4 vCPUs (AMD EPYC).", "r²SCAN+SOC single point with band energies, 2 runs (6 atoms, 100 k-points): 9 s (bands at 42 k-points) and 10 s (bands at 52 k-points) on 16 vCPUs.", "r²SCAN+SOC single point with band energies (6 atoms, 100 k-points, bands at 12 k-points): 15 s on 4 vCPUs (AMD EPYC).", "r²SCAN+SOC single point with band energies, 2 runs (6 atoms, 100 k-points, bands at 171 k-points): 2.8 to 2.9 min each on 4 vCPUs (Intel Xeon).", "BoltzTraP2, band interpolation and Boltzmann transport, 3 runs (6 atoms, 16 bands): from 21 s to 25 s (both of those: 422 irreducible k-points) on 4 vCPUs (AMD EPYC), summing to 67 s.", "BoltzTraP2, band interpolation and search for valleys (6 atoms, 16 bands, 86 irreducible k-points): 5 s on 4 vCPUs (AMD EPYC).", "Together these used 36 vCPU-minutes."]}}